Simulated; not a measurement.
{"formula": "CeAuIn", "space_group": "P-62m", "property": "electric field gradients and quadrupole couplings", "method": {"name": "r²SCAN", "program": "dft", "known_error": "These runs use the DFT code's usual PAW data, as the ground state did."}, "notes": ["The gradients are for atoms at rest. Vzz is the tensor's principal value of largest size. A coupling is the size of eQVzz/h, for the isotope's tabulated quadrupole moment Q (Stone, IAEA, INDC(NDS)-0833, 2021). A site's number counts its element's sites in the structure's order.", "Spin–orbit coupling is left out, which can move the gradients at and beside Ce, Au and In. In our tests it moved some heavy elements' by next to nothing, and Bi's in Bi₂Se₃ by over half.", "The gradients are those of the magnetic state, whose order, uneven filling of the orbitals or slight distortion can give a site a gradient or an asymmetry that the structure's symmetry forbids. Where it makes a site's atoms differ, the largest is given. An NQR line leaves out the hyperfine field of that order, which would split it.", "The remaining notes are on the crystal's structure and ground state.", "r²SCAN leaves the 4f electron of trivalent Ce at the Fermi level, which can make an insulator a metal. A partly filled 4f shell has several states in r²SCAN, and a calculation can end in one that is up to 0.1 eV per atom above the lowest.", "r²SCAN can give a metal moments that are too large, or that the real one lacks, and can choose the wrong order."], "caution": "Some of these results are doubtful; see the notes after them.", "values": {"sites": {"Ce": {"Vzz_1e21_V_per_m2": null}, "Au1": {"Vzz_1e21_V_per_m2": -3.0, "asymmetry": 0.0, "Vzz_axis": "along c", "isotope": "197Au", "quadrupole_coupling_size_MHz": 39.7, "highest_NQR_line_MHz": 19.8}, "Au2": {"Vzz_1e21_V_per_m2": 30.6, "asymmetry": 0.0, "Vzz_axis": "along c", "isotope": "197Au", "quadrupole_coupling_size_MHz": 404, "highest_NQR_line_MHz": 202}, "In": {"Vzz_1e21_V_per_m2": 5.89, "asymmetry": 0.03, "isotope": "115In", "quadrupole_coupling_size_MHz": 110, "highest_NQR_line_MHz": 18.3}}}, "structure": {"cell": {"a": 7.766, "c": 4.269}, "sites": [["Ce", "3f", 0.4146, 0, 0], ["Au", "1a", 0, 0, 0], ["Au", "2d", "1/3", "2/3", 0.5], ["In", "3g", 0.7523, 0, 0.5]], "relaxed_in": "r²SCAN", "starting_structure": "a measured one from the Crystallography Open Database"}, "ground_state": {"method": "r²SCAN", "program": "dft", "energy_above_hull_meV_per_atom": 0, "magnetic_order": "ferromagnetic", "kind_of_order_is_decided_in_this_method": false}, "notes_on_the_results": {"notes": ["In 10²¹ V/m², Vzz comes out as +2.22 (asymmetry 0.32) at Ce. That isn't given as a value, since the f shell may be partly filled, and this calculation can't be relied on for which of its orbitals are filled.", "By Löwdin's projections in the DFT code, Au1's d orbitals hold 9.54 electrons, and dxy + dx²−y² − (dxz + dyz)/2 − dz² is +0.02, with z along the axis of Vzz; Au2's d orbitals hold 9.54 electrons, and dxy + dx²−y² − (dxz + dyz)/2 − dz² is +0.01, with z along the axis of Vzz. These counts move charge from anions to cations, so they compare only between sites with like neighbours, and to about 0.03 electron. A positive imbalance makes Vzz more positive, but uneven p orbitals, which aren't counted, often outweigh it.", "The gradient at Au1 and Au2 is less sure than the known error says. Those of linear gold(I) were 11 to 38% too small, and those of square-planar gold(III) up to 1.9 mm/s off, most of all where the measured one is near zero.", "At In, a coarser mesh of k-points may change the gradient by up to a quarter, or by 0.04 × 10²¹ V/m² where it is small.", "The remaining notes are on the crystal's structure and ground state.", "One compound that might be among its lowest competing phases, Ce₂Au₃In₅ (space group Pnma, with 80 atoms in its primitive cell), went uncalculated, so the energy above the hull may be too low.", "The magnetic order is undecided, since the lowest states are too close to rank with confidence.", "The magnetic order is in doubt, since the runs that ranked the orders may have filled the orbitals differently."]}, "run_times": {"this_property": ["r²SCAN single point with electric field gradients, 3 runs (9 atoms, 2,299 k-points, spin-polarised): 2.7 to 10 min each on 16 vCPUs (Intel Xeon), summing to 16 min.", "r²SCAN search for the lowest filling of the orbitals with electric field gradients (9 atoms, 2,299 k-points, spin-polarised): 11 min on 16 vCPUs (Intel Xeon).", "r²SCAN single point with electric field gradients on a coarser k-mesh as a check, 3 runs (9 atoms, 960 k-points, spin-polarised): 2.9 to 7.4 min each on 4 vCPUs (Intel Xeon), summing to 14 min.", "r²SCAN search for the lowest filling of the orbitals with electric field gradients on a coarser k-mesh as a check (9 atoms, 960 k-points, spin-polarised): 8.9 min on 4 vCPUs (Intel Xeon).", "r²SCAN single point (9 atoms, 588 k-points, spin-polarised): 1.8 min on 16 vCPUs (AMD EPYC).", "Together these used 9.2 vCPU-hours."]}}